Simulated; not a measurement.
{"material": "amorphous SiO₂/largely crystalline HfO₂ with an oxide layer of 50% Dy and 50% Mg", "family": "dipole layers between amorphous silica and largely crystalline hafnia", "design": {"dopant": "Mg", "codopant": "Dy", "share": 50}, "added_cations_1e14_per_cm2": {"Dy": 3.63, "Mg": 3.63}, "method": "Learned potentials made this structure. NEP89 quenched the two films, and PET-MAD relaxed them, and then, with every mass set to 25 u, melted the middle of the stack at 5000 K, held it at 3200 K for 4.5 ps, cooled it to 1400 K in 9 ps and then to 100 K, and relaxed it. r²SCAN in our DFT code at 500 eV (PAW, Γ point, dipole correction) then relaxed it for up to 12 steps, towards 0.12 eV/Å. Atoms tagged 0 stayed where the potentials put them, and those tagged 2 moved as one body. The undoped stacks' and crystalline oxides' values were calculated beforehand in our DFT code, with the same PAW files. A threshold shift is the vacuum step of a blank, which is the same stack with a layer of HfO₂, less this stack's. The learned potential is poor for open 4f shells, so it melted Y in place of Dy, and only the DFT relaxation tells the two apart. There Dy is trivalent, with its 4f electrons held in the core, so their levels are left out of the gap.", "check_against_measurements": "This method missed its check: for six elements, differences between mean shifts were 0.32 V off, where 0.25 was allowed and predicting no change gives 0.44. That supports a large change's direction, and not its size. The other quantities are unchecked. Measured with Dy alone, in other stacks: about −0.25 V from a 1 nm cap, of which an unknown share reached the interface (Van Elshocht et al., Journal of Vacuum Science and Technology B 27, 209, 2009).", "limits": "There is no silicon channel, gate metal or fixed charge, and the layer was put at the interface by hand. The potentials have no explicit long-range electrostatics. PET-MAD's energies favour large dipoles more than r²SCAN's do, so it probably exaggerates differences between layers. The slab's free faces can set its gap. The melt's height is fixed by an assumed volume for each oxide, which the added thickness mostly repeats.", "note": "This is one small glass. Its step scatters from glass to glass by 0.6 to 1.2 V, depending on the layer, so only the mean of many is a prediction. A state's shares are as our DFT code divides it among the atoms, and another division would give other shares.", "caution": "Some of these results are doubtful; see the notes after them.", "zero_of_the_shifts": "The blank only adds HfO₂ to HfO₂, which should shift nothing, yet its vacuum step lies 0.26 ± 0.05 V from that of the stack with no layer, for an unknown cause. So the zero of these shifts is unsure by about that much, and those from the blank were mostly more negative than the measured ones.", "threshold_shift_of_all_cells_V": {"mean": -0.388, "standard_error": 0.078, "cells": 128, "mean_from_the_stack_with_no_layer": -0.124}, "r2SCAN": {"vacuum_step_hafnia_less_silica_eV": -1.818, "slab_gap_eV": 4.286, "highest_filled_state_shares": {"O": 0.94, "Si": 0.03, "Hf": 0.0, "Mg": 0.02, "Dy": 0.0}, "lowest_empty_state_shares": {"O": 0.46, "Si": 0.01, "Hf": 0.39, "Mg": 0.01, "Dy": 0.13}, "threshold_shift_V": 0.2, "largest_force_left_eV_per_angstrom": 0.105, "dopants": {"Dy": {"effective_coordination_number": 5.09, "oxygen_bond_angstrom": 2.245, "share_of_its_oxygens_on_Si": 0.62, "share_of_its_oxygens_on_Hf": 0.31}, "Mg": {"effective_coordination_number": 4.46, "oxygen_bond_angstrom": 2.066, "share_of_its_oxygens_on_Si": 0.4, "share_of_its_oxygens_on_Hf": 0.53}}, "Si_O_Si_bridges": 43, "oxygens_on_one_Si": 10, "O_O_bonds": 0}, "structure_from_the_learned_potentials": {"cell_angstrom": [10.5, 10.5, 28.0], "elements": "O O O O Si O Si O O O O O Si O O Si Si Si O Si Si O O O Si O Si O O Si O O O Si O O O O O Si Si O O Si O O O O O Si Si O O O O O O Si Si O Si O O O Si Si O O Si O O Si O O Hf Hf O O O O O O O O O Hf Hf O Hf O Hf Hf Hf Hf O O Hf O Hf O O O O O O O O Hf Hf O Hf Hf Hf O O O Hf O O O O O O Hf O Hf O O O O O O Hf Hf O O O Hf O O O O Hf Hf Mg Mg O O Mg O O Dy O O Mg O O Dy O O Dy Dy", "tags": "101100001101111010111001000011101101111100010001011101000000111001010010112112121122211212111222212212111212222211222221211211111212212111122212111111111111111111", "positions_angstrom": [[3.582, 8.162, 10.29], [8.443, 6.073, 7.551], [7.091, 5.923, 12.122], [4.751, 10.283, 11.375], [9.724, 2.888, 8.032], [2.887, 0.908, 7.737], [4.263, 3.494, 6.704], [10.034, 6.24, 5.541], [0.621, 8.535, 9.941], [1.096, 1.676, 12.418], [4.219, 4.968, 6.038], [9.552, 6.453, 9.992], [3.595, 1.794, 8.94], [5.334, 6.177, 10.038], [1.019, 6.538, 11.844], [7.697, 0.242, 5.562], [2.423, 2.361, 11.835], [8.454, 5.959, 5.918], [7.141, 1.148, 10.892], [2.335, 5.556, 11.698], [6.353, 5.172, 10.859], [3.634, 6.554, 7.899], [2.22, 6.694, 5.735], [9.829, 0.322, 11.087], [1.938, 1.7, 6.65], [7.77, 4.581, 5.327], [6.352, 8.117, 5.822], [4.83, 7.526, 5.677], [7.516, 4.832, 9.736], [5.881, 0.301, 10.29], [8.821, 2.697, 11.879], [3.028, 2.708, 5.948], [8.913, 8.887, 8.715], [8.838, 5.438, 8.997], [8.655, 2.882, 6.845], [9.14, 1.943, 9.219], [3.704, 8.832, 13.067], [3.433, 5.942, 12.82], [2.706, 1.965, 10.281], [8.813, 1.574, 10.77], [7.491, 9.409, 8.205], [9.236, 10.458, 5.118], [0.541, 7.594, 7.636], [0.524, 0.169, 12.205], [6.641, 9.567, 5.089], [3.904, 3.24, 8.297], [10.012, 4.357, 8.667], [6.575, 9.594, 9.514], [6.643, 8.289, 7.404], [3.878, 6.694, 9.534], [7.158, 5.729, 13.749], [1.917, 9.902, 11.656], [7.672, 0.173, 7.196], [9.506, 8.081, 12.043], [0.144, 10.117, 7.403], [0.609, 8.67, 5.234], [5.844, 3.1, 6.533], [0.024, 8.908, 8.484], [0.727, 7.261, 6.035], [7.322, 1.73, 5.01], [10.414, 7.41, 10.93], [2.156, 3.965, 12.031], [2.775, 5.68, 10.156], [1.306, 0.767, 5.478], [0.179, 10.134, 5.773], [3.424, 9.231, 11.532], [0.671, 2.4, 7.451], [8.594, 6.137, 14.367], [3.73, 6.478, 6.302], [7.495, 7.1, 5.276], [5.04, 1.166, 9.239], [7.357, 3.101, 5.916], [10.472, 2.012, 19.308], [0.026, 3.826, 17.349], [7.556, 7.235, 22.562], [1.42, 3.71, 18.856], [8.314, 1.67, 15.895], [8.704, 1.986, 22.99], [2.781, 0.243, 17.183], [9.03, 3.737, 21.177], [8.479, 9.075, 15.491], [10.418, 8.902, 19.264], [3.454, 5.482, 22.988], [1.056, 3.733, 20.984], [1.017, 8.985, 22.943], [1.333, 0.262, 18.804], [9.279, 2.182, 17.511], [8.705, 8.984, 22.99], [6.607, 3.778, 18.877], [6.305, 3.738, 20.977], [4.016, 9.075, 17.516], [3.992, 1.999, 17.458], [1.407, 7.282, 18.776], [7.556, 3.736, 22.564], [3.46, 8.989, 22.986], [6.264, 8.987, 22.931], [4.896, 8.988, 21.457], [10.335, 10.146, 13.596], [10.148, 8.986, 21.468], [3.459, 1.986, 22.986], [5.219, 5.496, 19.262], [3.775, 3.736, 21.169], [6.736, 1.088, 13.743], [3.898, 5.266, 15.442], [2.46, 9.011, 19.008], [3.78, 7.236, 21.177], [2.818, 3.686, 17.337], [4.895, 1.988, 21.456], [7.559, 0.234, 22.563], [1.015, 1.987, 22.945], [10.147, 1.987, 21.469], [2.309, 3.734, 22.567], [6.496, 0.309, 18.961], [10.267, 0.241, 17.378], [9.028, 7.239, 21.172], [6.259, 5.486, 22.934], [2.309, 7.236, 22.568], [6.306, 7.234, 20.975], [1.058, 7.238, 20.983], [5.399, 3.737, 17.308], [3.779, 0.238, 21.17], [2.466, 5.55, 18.947], [2.476, 1.93, 19.038], [2.314, 0.235, 22.568], [7.694, 9.198, 18.65], [6.575, 7.202, 18.875], [7.983, 7.135, 17.283], [7.994, 3.913, 17.264], [5.187, 2.053, 19.313], [1.012, 5.49, 22.935], [5.382, 7.207, 17.28], [8.702, 5.488, 22.986], [4.893, 5.485, 21.459], [3.949, 5.432, 17.445], [6.263, 1.988, 22.93], [5.198, 8.96, 19.292], [10.445, 5.553, 19.313], [9.198, 5.508, 17.735], [7.737, 1.903, 18.821], [9.032, 0.236, 21.177], [1.058, 0.235, 20.988], [6.307, 0.235, 20.977], [9.297, 8.899, 17.482], [10.143, 5.489, 21.462], [6.666, 2.823, 15.661], [8.517, 0.404, 14.458], [5.356, 0.318, 17.399], [3.662, 2.013, 12.828], [6.995, 2.65, 12.479], [7.768, 5.51, 19.206], [6.099, 6.808, 14.385], [4.317, 3.968, 13.733], [5.646, 3.886, 11.562], [6.628, 4.169, 14.122], [6.718, 7.961, 15.835], [2.864, 7.345, 17.069], [0.023, 7.24, 17.186], [4.772, 0.368, 14.058], [4.622, 2.156, 15.423], [4.824, 9.092, 15.552], [9.788, 7.913, 14.057], [3.957, 7.272, 14.58]]}, "structure_after_r2SCAN": {"cell_angstrom": [10.5, 10.5, 28.0], "elements": "O O O O Si O Si O O O O O Si O O Si Si Si O Si Si O O O Si O Si O O Si O O O Si O O O O O Si Si O O Si O O O O O Si Si O O O O O O Si Si O Si O O O Si Si O O Si O O Si O O Hf Hf O O O O O O O O O Hf Hf O Hf O Hf Hf Hf Hf O O Hf O Hf O O O O O O O O Hf Hf O Hf Hf Hf O O O Hf O O O O O O Hf O Hf O O O O O O Hf Hf O O O Hf O O O O Hf Hf Mg Mg O O Mg O O Dy O O Mg O O Dy O O Dy Dy", "tags": "101100001101111010111001000011101101111100010001011101000000111001010010112112121122211212111222212212111212222211222221211211111212212111122212111111111111111111", "positions_angstrom": [[3.693, 8.304, 10.196], [8.443, 6.073, 7.551], [7.281, 6.004, 11.916], [4.878, 10.364, 11.418], [9.724, 2.888, 8.032], [2.887, 0.908, 7.737], [4.263, 3.494, 6.704], [10.034, 6.24, 5.541], [0.621, 8.546, 9.941], [1.144, 1.8, 12.35], [4.219, 4.968, 6.038], [9.556, 6.436, 10.001], [3.591, 1.804, 8.926], [5.344, 6.255, 9.997], [0.98, 6.666, 11.913], [7.697, 0.242, 5.562], [2.455, 2.518, 11.774], [8.454, 5.959, 5.918], [7.205, 1.23, 10.837], [2.323, 5.708, 11.703], [6.402, 5.263, 10.751], [3.634, 6.554, 7.899], [2.22, 6.694, 5.735], [9.893, 0.366, 11.05], [1.938, 1.7, 6.65], [7.77, 4.581, 5.327], [6.352, 8.117, 5.822], [4.83, 7.526, 5.677], [7.501, 4.81, 9.625], [5.948, 0.366, 10.27], [8.955, 2.77, 11.776], [3.028, 2.708, 5.948], [8.912, 8.87, 8.71], [8.852, 5.44, 8.976], [8.655, 2.882, 6.845], [9.154, 1.903, 9.163], [3.607, 8.975, 12.987], [3.462, 6.087, 12.772], [2.692, 2.074, 10.232], [8.879, 1.606, 10.719], [7.491, 9.409, 8.205], [9.236, 10.458, 5.118], [0.541, 7.594, 7.636], [0.687, 0.275, 12.057], [6.641, 9.567, 5.089], [3.904, 3.24, 8.297], [10.012, 4.357, 8.667], [6.607, 9.626, 9.526], [6.643, 8.289, 7.404], [3.893, 6.794, 9.504], [7.4, 5.874, 13.545], [2.042, 10.109, 11.371], [7.672, 0.173, 7.196], [9.435, 8.165, 11.989], [0.144, 10.117, 7.403], [0.609, 8.67, 5.234], [5.844, 3.1, 6.533], [0.024, 8.908, 8.484], [0.727, 7.261, 6.035], [7.322, 1.73, 5.01], [10.357, 7.458, 10.915], [2.146, 4.111, 11.966], [2.728, 5.885, 10.16], [1.306, 0.767, 5.478], [0.179, 10.134, 5.773], [3.496, 9.359, 11.44], [0.671, 2.4, 7.451], [8.828, 6.266, 14.203], [3.73, 6.478, 6.302], [7.495, 7.1, 5.276], [5.031, 1.168, 9.239], [7.357, 3.101, 5.916], [10.946, 2.297, 18.924], [0.512, 4.094, 16.953], [8.079, 7.518, 22.188], [1.866, 3.988, 18.492], [8.739, 1.861, 15.572], [9.227, 2.268, 22.616], [3.241, 0.496, 16.84], [9.553, 4.02, 20.803], [8.814, 9.271, 15.201], [10.905, 9.16, 18.878], [3.977, 5.765, 22.613], [1.579, 4.016, 20.61], [1.54, 9.268, 22.568], [1.796, 0.517, 18.43], [9.754, 2.448, 17.116], [9.228, 9.266, 22.616], [7.121, 4.027, 18.506], [6.828, 4.02, 20.603], [4.486, 9.343, 17.202], [4.427, 2.256, 17.175], [1.869, 7.553, 18.375], [8.079, 4.018, 22.189], [3.983, 9.272, 22.612], [6.787, 9.27, 22.557], [5.419, 9.27, 21.083], [10.643, 10.156, 13.447], [10.671, 9.269, 21.094], [3.982, 2.269, 22.612], [5.736, 5.747, 18.913], [4.298, 4.018, 20.795], [6.926, 1.326, 13.646], [4.321, 5.474, 15.227], [2.939, 9.269, 18.66], [4.303, 7.519, 20.803], [3.291, 3.954, 17.06], [5.418, 2.27, 21.082], [8.082, 0.517, 22.189], [1.538, 2.27, 22.571], [10.67, 2.269, 21.095], [2.832, 4.017, 22.193], [6.983, 0.58, 18.585], [10.736, 0.503, 17.006], [9.551, 7.522, 20.798], [6.782, 5.769, 22.56], [2.832, 7.518, 22.193], [6.829, 7.517, 20.601], [1.581, 7.521, 20.609], [5.877, 3.945, 16.971], [4.302, 0.521, 20.796], [2.944, 5.842, 18.622], [2.934, 2.182, 18.705], [2.837, 0.518, 22.194], [8.18, 9.47, 18.312], [7.08, 7.469, 18.52], [8.444, 7.396, 16.954], [8.486, 4.164, 16.916], [5.684, 2.307, 18.967], [1.534, 5.773, 22.561], [5.828, 7.472, 16.973], [9.225, 5.771, 22.612], [5.416, 5.768, 21.085], [4.437, 5.675, 17.181], [6.786, 2.271, 22.556], [5.694, 9.254, 18.932], [10.934, 5.841, 18.913], [9.659, 5.767, 17.339], [8.231, 2.156, 18.449], [9.555, 0.518, 20.803], [1.581, 0.517, 20.613], [6.83, 0.518, 20.603], [9.743, 9.176, 17.108], [10.666, 5.772, 21.088], [6.998, 2.88, 15.305], [8.782, 0.538, 14.169], [5.831, 0.598, 17.018], [3.72, 2.178, 12.718], [7.145, 2.848, 12.346], [8.268, 5.766, 18.842], [6.363, 7.007, 14.102], [4.519, 4.124, 13.554], [5.694, 4.009, 11.499], [6.874, 4.329, 13.907], [7.096, 8.174, 15.479], [3.31, 7.614, 16.709], [0.476, 7.524, 16.741], [4.94, 0.576, 13.874], [4.867, 2.411, 15.14], [5.22, 9.308, 15.238], [10.156, 7.961, 13.896], [4.227, 7.469, 14.416]]}, "notes_on_the_results": {"known_limit": "Where our DFT code holds a lanthanide's 4f shell in the core, it uses pslibrary's PAW files with an added f projector. That projector was set by agreement with VASP, so a repeat in VASP isn't wholly independent. "}, "run_times": ["melt and quench of 2 cells with the learned potential PET-MAD, 64 runs (162 atoms): 2,444 to 7,464 s each on 4 vCPUs (AMD EPYC, Intel Xeon).", "r²SCAN relaxation in our DFT code, 128 runs (162 atoms): 111 to 1,557 s each on 16 vCPUs (AMD EPYC, Intel Xeon).", "HSE06 single point in our DFT code, 4 runs (162 atoms): 434 to 1,188 s each on 16 vCPUs (AMD EPYC, Intel Xeon)."]}